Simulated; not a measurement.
{"formula": "Zr2Rh2Ag", "space_group": "P4/mbm", "property": "Bader charges", "method": {"name": "r²SCAN, with Bader's analysis of the density", "program": "our DFT code", "known_error": "In our tests on over 100 crystals, our DFT code's and VASP's mean charges of an element differed by 0.01 e in the median, and by about 0.3 e at most, in perchlorates, where our DFT code's match a calculation with all the electrons."}, "notes": ["A Bader charge is not an oxidation state: in a salt it's usually smaller, and in an alloy it also counts how the atoms share the space.", "Our own script averages the atoms' charges, and gives any maximum of the density on a bond between two like atoms of a non-metal or metalloid to those atoms.", "Electrons between the atoms, as in an electride, count as an atom's unless the density has a maximum there."], "values": {"mean_charges_e": {"Zr": 1.64, "Rh": -1.43, "Ag": -0.42}, "mean_basin_volumes_Å3": {"Zr": 13.7, "Rh": 21.2, "Ag": 20.9}}, "structure": {"cell": {"a": 7.532, "c": 3.199}, "sites": [["Zr", "4g", 0.1631, 0.6631, 0], ["Rh", "4h", 0.3637, 0.8637, 0.5], ["Ag", "2b", 0, 0, 0.5]], "relaxed_in": "r²SCAN", "starting_structure": "a calculated one from the Alexandria database"}, "ground_state": {"method": "r²SCAN", "program": "our DFT code", "energy_above_hull_meV_per_atom": 74, "magnetic_order": "none"}, "run_times": {"this_property": ["Our DFT code, r²SCAN single point with Bader charges (10 atoms, 500 k-points): 31 s on 4 vCPUs (AMD EPYC)."]}}